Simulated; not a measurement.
{"formula": "BaSm2PtO5", "space_group": "P4/mbm", "property": "point defect", "of": {"defect": "V on Pt's site"}, "method": {"name": "HSE06 supercell at one k-point, with the atoms held where r²SCAN left them after a search in PBEsol, and corrected for its size, with a higher spin's energy counted from its closed shell's by a second code", "program": "VASP 6.6.1, with our DFT code for the band gap and the permittivities, our DFT code for the energy of a higher spin against its closed shell, and pydefect 0.10.1 for the correction", "known_error": "Twelve levels of V to Ni in five semiconductors, none an oxide or halide, lay 0.2 eV too near the valence band on average and up to 0.75. None of those checks against measurement had a state whose energy was counted from its closed shell's by a second code, as one is here."}, "notes": ["Charges from +3 to −3 were calculated, in a supercell of 72 atoms whose images lie 11.1 Å apart. There, at one mean-value k-point, away from Γ, VASP relaxed 32 defect structures with PBEsol, and then, with r²SCAN, the best at each charge that the defect held. A relaxation stops, often at its first step in the second functional, once it is predicted to gain under 4 meV more in the first or 8 meV in the second, and that gain is counted. One that runs out of steps may have up to 50 meV left. The size correction (after Kumagai and Oba) uses a static permittivity of 23 to 24 by axis.", "Only the nearest neighbours are listed, so longer bonds may be left out.", "The remaining notes are on the crystal's structure and ground state.", "Sm is calculated as trivalent, with its 4f electrons held in the core, so their moment and levels are left out. Its PAW file is pslibrary's, regenerated with an added f projector that was set by agreement with VASP.", "Sm's empty 4f level may really lie below the conduction band, and narrow the gap.", "The gap in r²SCAN is usually too narrow, unless a real 4f level lies inside it.", "With spin–orbit coupling a gap in r²SCAN is usually too narrow, so it needn't be nearer the real one than the gap without.", "The ground state's values with spin–orbit coupling are our DFT code's without it, plus the changes that VASP finds in r²SCAN, since our DFT code can't add it with our PAW files that hold 4f electrons in the core."], "caution": "Some of these results are doubtful; see the notes after them.", "structure": {"cell": {"a": 6.683, "c": 5.915}, "sites": [["Ba", "2a", 0, 0, 0], ["Sm", "4h", 0.1734, 0.6734, 0.5], ["Pt", "2d", 0, 0.5, 0], ["O", "2b", 0, 0, 0.5], ["O", "8k", 0.3603, 0.8603, 0.256]], "relaxed_in": "r²SCAN", "starting_structure": "a measured one from the Crystallography Open Database"}, "values": {"host_band_gap_eV": 3.9, "stable_charges": [2, 1, 0, -2, -3], "transition_levels": [{"charges": "+2/+1", "above_valence_band_eV": 0.83, "below_conduction_band_eV": 3.07}, {"charges": "+1/0", "above_valence_band_eV": 2.09, "below_conduction_band_eV": 1.81}, {"charges": "0/-2", "above_valence_band_eV": 3.11, "below_conduction_band_eV": 0.79}, {"charges": "-2/-3", "above_valence_band_eV": 3.53, "below_conduction_band_eV": 0.37}]}, "ground_state": {"method": "r²SCAN", "program": "our DFT code", "energy_above_hull_meV_per_atom": 0, "magnetic_order_without_4f_moments": "none"}, "notes_on_the_results": {"notes": ["VASP then ran HSE06 on seven of the defect's structures and on the perfect cell, with the atoms held. Those are the states that were stable in r²SCAN or might become so, with any other spin that lay lowest in PBEsol but that neither of the two could hold, and the hybrid hasn't tested any other charge. The valence-band top is the perfect cell's highest level, moved by r²SCAN's step from its k-point to the true top, and the gap of 3.9 eV is HSE06's by our DFT code. These values leave out spin–orbit coupling, which narrows the ground state's gap by 0.14 eV. The 4f electrons of Sm are held in the core, so any band edge, level or trapping that they would bring is left out.", "As the Fermi level rises through the gap, the defect's charge goes from +2 to +1, then 0, then −2, then −3. (+2/+1) lies 0.83 eV above the valence-band top and 3.07 eV below the conduction-band bottom. (+1/0) lies 2.09 eV above the valence-band top and 1.81 eV below the conduction-band bottom. (0/−2) lies 3.11 eV above the valence-band top and 0.79 eV below the conduction-band bottom. It takes more than one electron at once (negative U), and there the charge −1 lies 0.19 eV higher. (−2/−3) lies 3.53 eV above the valence-band top and 0.37 eV below the conduction-band bottom.", "At a charge of +2, with one unpaired electron and 78% of the atoms' spin on one V, it has 4 O at 1.83 Å, where Pt had 4 O at 2.01 Å. At a charge of +1, it has 4 O at 1.86 Å, where Pt had 4 O at 2.01 Å. At a charge of 0, with one unpaired electron and 95% of the atoms' spin on one V, it has 4 O at 1.93 Å, where Pt had 4 O at 2.01 Å. At a charge of −2, with one unpaired electron and 94% of the atoms' spin on one V, it has 4 O at 1.86 to 1.95 Å, where Pt had 4 O at 2.01 Å, and one Pt atom has moved 1.1 Å off its site. At a charge of −3, with two unpaired electrons and 87% of the atoms' spin on one V, it has 4 O at 1.96 Å, where Pt had 4 O at 2.01 Å, and one Pt atom has moved 1.1 Å off its site.", "Where a closed shell's last filled and first empty orbitals lay close in energy and were at least partly localised, our DFT code relaxed it in r²SCAN both without spin and as a triplet. For the charge of −3, where they lay 0.16 eV apart, the triplet was then relaxed in VASP too, and there it lies 0.86 eV lower than the closed shell, and so takes its place. Our DFT code then ran HSE06 on both spins, each held at its own structure in r²SCAN. The higher spin's energy is VASP's for the closed shell plus our DFT code's difference, and its atoms' spins are our DFT code's, by Hirshfeld's partition. In HSE06 the triplet at −3 is 1.29 eV lower than the closed shell, and takes its place. No state with opposed spins and no net moment was sought.", "In HSE06 some of the charge is in a band at a charge of +3, so that state is left out.", "At a charge of −2 at least one starting structure didn't settle, or rearranged the whole cell, and is left out. Where V has a partly filled d or f shell, its levels are less sure, since its structures and spins come from semilocal functionals, and a hybrid too can misplace such a shell.", "In r²SCAN another spin lay about as low at a charge of +1 and 0. The hybrid may not have been run with that spin, so such a charge may be more stable than it seems here.", "In the study in r²SCAN, the last electron at a charge of −2 and −3 is bound hardly more deeply, if at all, than one that traps itself in the perfect crystal, which gains 0.79 eV with its self-interaction avoided. So it may belong or pass to the host, and those charges may not be stable. In such a compound of Pt, HSE06's gap may be too wide as well as too narrow, and the levels' depths err with it.", "The remaining notes are on the crystal's structure and ground state.", "The ground state's band edges weren't searched for again with spin–orbit coupling, so its gap with that may be too wide."]}, "run_times": {"this_property": ["Our DFT code, r²SCAN single point (18 atoms, 36 k-points): 8 s on 4 vCPUs (AMD EPYC).", "Our DFT code, HSE06 single point with band energies (18 atoms, 36 k-points, bands at 3 k-points): 2.1 min on 16 vCPUs (AMD EPYC).", "Our DFT code, r²SCAN single point with band energies (18 atoms, 5×5×5 k-mesh, bands at 4 k-points): 15 s on 4 vCPUs (AMD EPYC).", "Our DFT code, r²SCAN DFPT Γ-point phonons, permittivity and Born charges with their ground state (18 atoms, 36 k-points, 128-point k-mesh for the field's response in a reduced basis): 4.1 min on 16 vCPUs (AMD EPYC).", "pydefect, finite-size charge corrections, 46 runs: 2 to 4 s each on 4 vCPUs, summing to 1.8 min.", "Our DFT code, r²SCAN relaxation of a supercell's atoms, to compare its spins, 2 runs (72 atoms, 1 k-point): 9.3 min (4 steps) and 27 min (spin-polarised, 5 steps) on 4 vCPUs (Intel Xeon).", "Our DFT code, HSE06 single point of a supercell, to compare its spins, 2 runs (72 atoms, 1 k-point): 7.6 min and 12 min (spin-polarised) on 4 vCPUs (Intel Xeon).", "Its runs, timed or not, include those on the perfect crystal, and the semilocal search for the defect's structures."]}}